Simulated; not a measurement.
{"formula": "BiScNbO6", "space_group": "P4_2nm", "property": "orbital make-up of the electronic states", "method": {"name": "r²SCAN, with Löwdin's projections of the states", "program": "our DFT code", "known_error": "In our tests on 61 crystals, our DFT code and VASP agreed within 0.05 eV on a centre and 1 point on a share nine times in ten, but another choice of orbitals often changes a share by 10 to 60% of itself, and typically moves a centre by 0.1 eV, or by 0.3 for an early metal's d and 0.7 for a metal's p."}, "notes": ["Our DFT code projects the states on free atoms' orbitals, made orthogonal by Löwdin's method, and our own script averages over energy, so counts and shares are approximate.", "A shell's centre is the mean energy of the middle 80% of its filled states, over all its element's atoms, and its marks are the means around their 10% and 90% points. Its count includes its share of the bonds, so a formally empty shell has one too.", "What a shell has below the lowest energy that is counted, as in the 2s bands of N, O and F, is left out, so its count can be short.", "Energies are from the Fermi level, and states are counted down to −12 eV, or −17 for Bi 6s. A shell may have gaps between its marks, so its centre is a mean and needn't be a level. Weight in a distant band can pull a mark far out, and the centre too.", "Densities of states are of both spins, and are converged to about 5%, except beside narrow peaks and in dips. Those at the Fermi level are averaged over about 0.1 eV, so beside a steep edge they take in its tail.", "The rest of the states lies in shells that aren't named, such as most elements' outer s, or in no orbital, as between the atoms. Most metals' empty p shells aren't projected on, so their neighbours' counts and shares take in part of that weight.", "The d shell of Sc is wide enough to take in part of the neighbours' states, so its weight in the filled states and at the Fermi level can be too high.", "These states are calculated without spin–orbit coupling, which would split Bi 6p."], "caution": "The crystal's structure or ground state is in some doubt; see the notes after the results.", "structure": {"cell": {"a": 4.864, "c": 9.818}, "sites": [["Bi", "2a", 0, 0, 0], ["Sc", "2a", 0, 0, 0.3297], ["Nb", "2a", 0, 0, 0.6667], ["O", "4c", 0.1814, 0.1814, 0.5021], ["O", "4c", 0.1958, 0.1958, 0.8109], ["O", "4c", 0.2086, 0.2086, 0.1696]], "relaxed_in": "r²SCAN", "starting_structure": "a calculated one from the Alexandria database"}, "values": {"filled_shells": {"Bi 6s": {"electrons_per_atom": 1.4, "centre_eV": -8.58, "lower_mark_eV": -10.1, "upper_mark_eV": -0.4}, "Bi 6p": {"electrons_per_atom": 1.1, "centre_eV": -4.97, "lower_mark_eV": -6.1, "upper_mark_eV": -2.9}, "Sc 3d": {"electrons_per_atom": 1.1, "centre_eV": -3.72, "lower_mark_eV": -5.6, "upper_mark_eV": -2.1}, "Nb 4d": {"electrons_per_atom": 2.5, "centre_eV": -4.56, "lower_mark_eV": -6.0, "upper_mark_eV": -2.2}, "O 2p": {"electrons_per_atom": 4.9, "centre_eV": -3.25, "lower_mark_eV": -5.5, "upper_mark_eV": -1.7}}, "states_at_the_fermi_level_per_eV_per_atom": 0.18, "mean_states_per_eV_per_atom_in_ranges_from_the_fermi_level": {"−1.5 to 0 eV": 0.17, "−0.3 to 0 eV": 0.21, "0 to 0.3 eV": 0.2, "0 to 1.5 eV": 0.074}, "shares_at_the_fermi_level_percent": {"O 2p": 56, "Bi 6s": 24, "Nb 4d": 11, "Sc 3d": 3, "Bi 6p": 1, "the rest": 5}, "states_at_the_fermi_level_per_eV_per_atom_of_its_element": {"Bi 6s": 0.39, "Bi 6p": 0.02, "Sc 3d": 0.049, "Nb 4d": 0.17, "O 2p": 0.15}}, "ground_state": {"method": "r²SCAN", "program": "our DFT code", "energy_above_hull_meV_per_atom": 92, "magnetic_order": "none"}, "notes_on_the_results": {"notes": ["Within 1.5 eV of the Fermi level the density of states, per eV and atom and averaged over about 0.1 eV, is highest (0.65) at the lower end of that range. Within 1.5 eV of the Fermi level it is lowest (0.000) at the upper end of that range.", "The remaining notes are on the crystal's structure and ground state.", "By the formula's charges, its Bi has a partly filled s shell, so in the real crystal those ions may split into two valences and open a gap. In our tests BaBiO₃, SrBiO₃ and BiO₂ were metals with one Bi site, but had gaps in lower forms with two."]}, "run_times": {"this_property": ["Our DFT code, r²SCAN single point with density of states (18 atoms, 196 k-points, 1,372-point k-mesh for the density of states): 40 s on 16 vCPUs (AMD EPYC)."]}}